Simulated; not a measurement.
{"formula": "Na2PbO2", "space_group": "Pbcn", "property": "elastic stiffness", "method": {"name": "r²SCAN, from the stresses under strains of about 1% with the atoms relaxed, at 0 K", "program": "dft", "known_error": "In our tests of r²SCAN on semiconductors and insulators without moments, the bulk modulus was typically 6% from the measured one (167 crystals), and the shear modulus 4%, mostly too high (57)."}, "notes": ["The constants are the independent ones, in Voigt's notation, with x along a and y in the plane of a and b.", "The first three moduli are a polycrystal's, as Hill's means of Reuss's and Voigt's bounds, and they give the sound speeds and the Debye temperature. The hydrostatic bulk modulus is a single crystal's, in the limit of zero pressure. The minimum conductivity is Cahill's estimate of what vibrations alone would carry in the same solid fully disordered, at high temperature, and isn't the crystal's.", "An elastically stable crystal can still have unstable vibrations.", "The values leave out spin–orbit coupling.", "The remaining notes are on the crystal's structure and ground state.", "The gap in r²SCAN is typically 20 to 30% too narrow, by our tests."], "caution": "Some of these results are doubtful; see the notes after them.", "structure": {"cell": {"a": 16.845, "b": 6.886, "c": 5.947}, "sites": [["Na", "4c", 0, 0.1217, 0.25], ["Na", "4c", 0, 0.6275, 0.25], ["Na", "8d", 0.1351, 0.3724, 0.083], ["Pb", "8d", 0.1622, 0.1359, 0.5673], ["O", "8d", 0.0857, 0.3535, 0.4358], ["O", "8d", 0.0965, 0.1021, 0.8898]], "relaxed_in": "r²SCAN", "starting_structure": "a calculated one from the Materials Project"}, "values": {"bulk_modulus_GPa": 33.5, "shear_modulus_GPa": 15.7, "young_modulus_GPa": 40.7, "poisson_ratio": 0.3, "elastically_stable": true, "elastic_constants_GPa": {"C11": 45.2, "C12": 12.0, "C13": 11.7, "C22": 82.5, "C23": 31.6, "C33": 84.4, "C44": 27.7, "C55": 6.4, "C66": 7.9}, "density_g_per_cm3": 5.49, "hydrostatic_bulk_modulus_GPa": 31.1, "bulk_modulus_bounds_GPa": [31.1, 35.9], "shear_modulus_bounds_GPa": [12.5, 18.9], "universal_anisotropy_index": 2.7, "bulk_over_shear_modulus": 2.14, "young_moduli_along_x_y_z_GPa": [42.8, 69.3, 71.1], "linear_compressibilities_along_x_y_z_per_TPa": [18.6, 6.85, 6.71], "longitudinal_sound_speed_km_per_s": 3.15, "transverse_sound_speed_km_per_s": 1.69, "mean_sound_speed_km_per_s": 1.89, "debye_temperature_K": 217, "minimum_lattice_thermal_conductivity_W_per_m_K": 0.54}, "ground_state": {"method": "r²SCAN", "program": "dft", "energy_above_hull_meV_per_atom": 0, "magnetic_order": "none"}, "notes_on_the_results": {"notes": ["The crystal is so anisotropic that its polycrystal's shear modulus, and what follows from that, is only a rough guide.", "The remaining notes are on the crystal's structure and ground state.", "Learned potentials relaxed some other structures of this formula and put them higher, and DFT didn't calculate them, so one may still be lower."]}, "run_times": {"this_property": ["r²SCAN relaxation in a fixed cell for the elastic constants, 7 runs (40 atoms, 32 k-points): from 25 s to 69 s (both of those: 4 steps) on 16 vCPUs, summing to 5.3 min."]}}